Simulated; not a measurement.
{"step": "O2* → 2 O*", "face": "Mo₅Si₃(110)", "about": "Part of a network of reactions for the thermal atomic layer deposition of Mo5Si3 on itself. The slab was cut from the crystal at rev-vdW-DF2's lattice (a = 9.661, c = 4.905 Å), and is 6.8 Å thick, with its lowest 39% of atoms held and Si outermost. In rev-vdW-DF2 it had the lowest surface energy of 18 endings of 3 low-index faces that aren't polar, each in its smallest cell, at chemical potentials midway between those of the film's equilibria with its two neighbouring solids. In rev-vdW-DF2's tests of this slab with Cl, CO and an adatom, a finer k-mesh than the energies' moved an energy of adsorption by up to 0.01 eV (0.7%), a wider cell (where the site was the same) by 0.010 eV (0.5%), and more held layers by 0.11 eV (5.8%), where the percentages are of those energies' mean size.", "method": "Plane-wave PAW DFT in our DFT code. rev-vdW-DF2 made the structures and vibrations, from starts that learned potentials proposed, and r²SCAN+rVV10, optB88-vdW and RPBE are single points on those structures. optB88-vdW is close kin to rev-vdW-DF2, so their agreement shows little, and RPBE has no dispersion, so it binds large fragments too weakly. A star marks what is adsorbed. Each fragment is alone in its cell on a clean face, where a film that grows is crowded and rough. Energies are electronic, with no zero-point energy unless they say so. The slab is Mo30Si24, with its lowest 21 atoms held, in a cell of 1.01 nm² by 22.5 Å, with a dipole correction. Its k-mesh is 2×2 shifted for structures and 3×3 for energies, which are extrapolated from a Gaussian smearing of 0.2 eV. Each energy had a search for lower electronic states. rev-vdW-DF2's also tested for a magnet, and the other methods have spin only where it found one. Wavenumbers are with the slab held still, so by the reduced mass the stretch of a bond to one of its atoms is too low, by up to about half where that atom is much the lighter. Reactants and products are each at their lowest found, and apart, from runs that aren't among those timed here. For a metal complex that any cycle doses, a whole silane, H2, O2, O3 and N2O, that is only among the forms in which it lands from the gas. Free molecules and solids were relaxed in rev-vdW-DF2 too, in cells and meshes of their own, and each method has one cutoff for them and the slab. Atoms count as bonded within 1.22 times the sum of their covalent radii plus 0.1 Å, and hollows of different stacking aren't told apart.", "search": "The learned potential PET-MAD began 18 scans and 40 guesses with the bonds half made, and refined the lowest, which it also tried at 24 other places. Another learned potential climbed from 32 copies of the lowest tops. DFT tried 3 of the lowest paths, and a lower one may exist. Moves between sites and conformers are taken to be faster than the step. One calculator jumped between all these structures, which is the likely cause of any warning on its trajectory's energy.", "known_errors": ["Against 15 barriers of small molecules on Ru, Rh, Ir and NiAl, derived from measurements (three are those of functionals that match molecular beams, one of them RPBE), the mean absolute error was 0.41 eV (46% of the mean size) in rev-vdW-DF2, 0.50 (55%) in r²SCAN+rVV10, 0.35 (39%) in optB88-vdW and 0.16 (18%) in RPBE. On average rev-vdW-DF2 put the 7 from the gas 0.56 eV (77%) too low, the 5 splittings on the surface 0.29 eV (31%) too low and the 3 recombinations 0.28 eV (22%) too high. In rev-vdW-DF2, 29 differences between them of over 0.2 eV (0.87 on average) were 58% off, and 86% had the right sign. So rev-vdW-DF2 missed our pass mark (0.2 eV and 25%, with differences under 50% off and 85% right in sign). RPBE met it. Trends between faces are barely tested. No measured case had a halogen, a precursor or a large ligand, or was on Mo or a silicide.", "A random 162 steps were searched again on PET-MAD alone, about three times as hard and from another seed. In rev-vdW-DF2 its top was over 0.1 eV lower (about 14% of a typical barrier) in 24, and that much higher in 11. Only 10 of the lower ones were converged saddles that lead to the products, and those were at most 0.5 eV lower.", "As a test of the program alone, VASP made r²SCAN+rVV10 single points on the same structures for 1099 steps of smaller fragments without spin. Its barriers differed from our DFT code's by a mean 0.004 eV (0.6% of their mean size), and by at most 0.03."], "outcome": "The top is a saddle that was converged on DFT's forces, with a negative curvature along its mode. DFT relaxations from its two sides gave the structures before and after it. Those could stop at 0.05 eV/Å, so either may be a shelf and no true minimum.", "top_above_the_reactants_eV": {"rev-vdW-DF2": 0.05, "r²SCAN+rVV10": 0.1, "optB88-vdW": 0.03, "RPBE": 0.05, "range": "0.07 eV, of values near zero (0.07 eV without RPBE)"}, "top_above_the_free_molecule_eV": {"rev-vdW-DF2": -2.74, "r²SCAN+rVV10": -2.66, "optB88-vdW": -2.84, "RPBE": -2.14, "range": "0.70 eV, 27% of their mean size (0.18 eV without RPBE)", "signs": "agree"}, "reaction_energy_eV": {"rev-vdW-DF2": -4.43, "r²SCAN+rVV10": -4.65, "optB88-vdW": -4.46, "RPBE": -4.03, "range": "0.62 eV, 14% of their mean size (0.22 eV without RPBE)", "signs": "agree"}, "rates": {"about": "By transition-state theory, at kT/h over the highest in free energy of the top and the two sides, with no tunnelling, diffusion or count of equivalent paths. Where two fragments meet, a constant is per site, and is to be multiplied by both coverages. The adsorbate's atoms vibrate harmonically on a rigid slab, with imaginary modes and those under 50 cm⁻¹ raised to that, which understates the entropy of what is loosely bound.", "°C": [200, 300, 400], "forward": {"rev-vdW-DF2_zero_point_change_to_the_top_eV": -0.04, "rev-vdW-DF2_prefactor_over_the_top_at_300_°C_per_s": "1.3e+13", "log10_rate_constant_per_s": {"rev-vdW-DF2": [12.9, 13.0, 13.1], "r²SCAN+rVV10": [12.4, 12.5, 12.7], "optB88-vdW": [13.0, 13.1, 13.1], "RPBE": [12.9, 13.0, 13.0], "range": [0.6, 0.6, 0.4], "range_without_RPBE": [0.6, 0.6, 0.4]}}, "backward": {"rev-vdW-DF2_zero_point_change_to_the_top_eV": -0.05, "rev-vdW-DF2_prefactor_over_the_top_at_300_°C_per_s": "6.5e+13", "log10_rate_constant_per_s": {"rev-vdW-DF2": [-33.5, -25.1, -19.3], "r²SCAN+rVV10": [-36.4, -27.5, -21.3], "optB88-vdW": [-33.7, -25.3, -19.4], "RPBE": [-29.2, -21.6, -16.3], "range": [7.2, 5.9, 5.0], "range_without_RPBE": [2.9, 2.4, 2.0]}}, "from_the_gas": {"about": "Of an ideal gas that is trapped at every collision, and then either leaves or takes this step, on 15 sites a nm².", "collisions_per_site_and_s_at_10_Pa": [14000.0, 13000.0, 12000.0], "log10_chance_per_collision": {"rev-vdW-DF2": [0.0, 0.0, 0.0], "r²SCAN+rVV10": [0.0, 0.0, 0.0], "optB88-vdW": [0.0, 0.0, 0.0], "RPBE": [0.0, 0.0, 0.0], "range": [0.0, 0.0, 0.0], "range_without_RPBE": [0.0, 0.0, 0.0]}}}, "in_rev-vdW-DF2": {"apart": {"O2*": "O to 1 Si (×2)", "O*": "O to 2 Mo and 1 Si"}, "along_the_path": {"before": {"eV_against_the_top_on_the_structures_mesh": -0.05, "parting_O1–O2_Å": 1.52, "bonded": "O to 1 Si (×2)"}, "top": {"eV_against_the_top_on_the_structures_mesh": 0.0, "parting_O1–O2_Å": 1.68, "bonded": "O to 1 Si (×2)"}, "after": {"eV_against_the_top_on_the_structures_mesh": -4.04, "parting_O1–O2_Å": 2.84, "bonded": "O to 2 Si (×2)"}}, "at_the_top": {"bonds_to_the_slab_Å": {"O1–Si(s)": [1.67], "O2–Si(s)": [1.67]}, "bader_charge_e": -1.79, "bader_charges_e": {"O1": -0.9, "O2": -0.89}, "work_function_eV": {"clean": 4.92, "with_it": 5.57}, "largest_move_of_a_slab_atom_Å": 0.11, "wavenumbers_cm-1": "480i 87 127 222 609 667", "structure_Å": "O1 0.00 0.00 1.63; O2 -1.23 1.14 1.63; Si(s) 0.31 -0.32 0.02; Si(s) -1.57 1.42 0.02"}}, "doubts": ["Some of these results are doubtful; see the notes after them."], "notes_on_the_results": {"doubts": ["On PET-MAD the molecule broke as it landed in 32 of 40 tries, so it probably also has a faster way to split than this one."]}, "run_times": ["a search for a fragment's poses with the learned potential PET-MAD (56 atoms): 302 s on 16 vCPUs (AMD EPYC).", "a search for a step's saddles with the learned potential PET-MAD (56 atoms): 776 s on 16 vCPUs (Intel Xeon).", "rev-vdW-DF2 search for a saddle and its ends in our DFT code, with the learned potential PET-MAD choosing the steps, 2 runs (56 atoms): 360 to 514 s each on 16 vCPUs (AMD EPYC).", "rev-vdW-DF2 relaxation of a slab in our DFT code (54 atoms): 20 s on 16 vCPUs (AMD EPYC).", "rev-vdW-DF2 single point on a slab in our DFT code, with a search for lower electronic states, 3 runs (54 to 56 atoms): 14 to 157 s each on 16 vCPUs (AMD EPYC, Intel Xeon).", "r²SCAN+rVV10 single point on a slab in our DFT code, with a search for lower electronic states, 2 runs (54 to 56 atoms): 105 to 237 s each on 16 vCPUs (Intel Xeon).", "optB88-vdW single point on a slab in our DFT code, with a search for lower electronic states, 2 runs (54 to 56 atoms): 19 to 31 s each on 16 vCPUs (AMD EPYC).", "RPBE single point on a slab in our DFT code, with a search for lower electronic states, 2 runs (54 to 56 atoms): 16 to 51 s each on 16 vCPUs (AMD EPYC, Intel Xeon).", "searches for saddles and their ends with a learned potential, and not DFT (56 atoms): 39 s on one shared H100.", "rev-vdW-DF2 force constants of an adsorbate by finite differences in our DFT code (56 atoms): 92 s on 16 vCPUs (AMD EPYC)."]}